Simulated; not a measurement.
{"formula": "Ba2Ag4AuZn3", "space_group": "P-4m2", "property": "Bader charges", "method": {"name": "r²SCAN, with Bader's analysis of the density", "program": "our DFT code", "known_error": "In our tests on over 100 crystals, our DFT code's and VASP's mean charges of an element differed by 0.01 e in the median, and by about 0.3 e at most, in perchlorates, where our DFT code's match a calculation with all the electrons."}, "notes": ["Sites are numbered by element in the order of the structure's list, and are given only where an element's atoms differ by 0.05 e or more.", "A Bader charge is not an oxidation state: in a salt it's usually smaller, and in an alloy it also counts how the atoms share the space.", "Our own script averages the atoms' charges, and gives any maximum of the density on a bond between two like atoms of a non-metal or metalloid to those atoms.", "Electrons between the atoms, as in an electride, count as an atom's unless the density has a maximum there.", "The values leave out spin–orbit coupling."], "values": {"mean_charges_e": {"Ba": 1.3, "Ag": -0.48, "Au": -0.71, "Zn": 0.01}, "charges_of_unlike_sites_e": {"Ag1": -0.52, "Ag2": -0.52, "Ag3": -0.43}, "mean_basin_volumes_Å3": {"Ba": 27.0, "Ag": 24.5, "Au": 26.6, "Zn": 19.1}}, "structure": {"cell": {"a": 4.799, "c": 10.253}, "sites": [["Ba", "2g", 0, 0.5, 0.2533], ["Ag", "1a", 0, 0, 0], ["Ag", "1b", 0.5, 0.5, 0], ["Ag", "2g", 0, 0.5, 0.6345], ["Au", "1c", 0.5, 0.5, 0.5], ["Zn", "1d", 0, 0, 0.5], ["Zn", "2g", 0, 0.5, 0.8905]], "relaxed_in": "r²SCAN", "starting_structure": "a calculated one from the Alexandria database"}, "ground_state": {"method": "r²SCAN", "program": "our DFT code", "energy_above_hull_meV_per_atom": 75, "magnetic_order": "none"}, "run_times": {"this_property": ["Our DFT code, r²SCAN single point with Bader charges (10 atoms, 384 k-points): 51 s on 4 vCPUs (AMD EPYC)."]}}